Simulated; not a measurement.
{"formula": "InTiF5", "space_group": "Immm", "property": "Seebeck coefficient against doping and temperature", "of": {"carriers": "holes"}, "method": {"name": "Boltzmann equation at a constant relaxation time, on r²SCAN+U's bands with spin–orbit coupling", "program": "The DFT code and BoltzTraP2 26.3.1", "known_error": "In our only tests with gaps over 1 eV in r²SCAN, on three oxides and TiCoSb, whose gaps reach 2.2 eV, it fell short of all 14 measured coefficients, typically by a third."}, "notes": ["BoltzTraP2 interpolated the bands from 120 k-points that symmetry leaves distinct, and misses further points near the edges by about 1 meV.", "Each mass is that of one parabolic band with as many holes and the same conductivity or Seebeck coefficient.", "The values without an axis are for grains of all orientations side by side.", "While one sign of carrier conducts, the coefficient depends on how the relaxation time changes with energy, and not on its length. The second set of values has scattering in proportion to the density of states, which in doped crystals missed measurements by more, nearly always falling short, and sometimes had the wrong sign.", "The highest power factor is sought among the dopings of 10¹⁷ to 10²¹ per cm³ that give the coefficient the carriers' own sign, and leave the Fermi level within 0.5 eV of the gap.", "Doping only moves the Fermi level in the static crystal's bands, which is crude at 10²¹ per cm³. Phonon drag and polarons are left out, and whether the crystal can be so doped or so heated isn't calculated.", "The remaining notes are on the crystal's structure and ground state.", "In our tests on five chlorides and bromides, the gap in r²SCAN with a U was up to 1.5 eV too narrow. We have tested no fluoride, whose gap may be several eV too narrow."], "caution": "Some of these results are doubtful; see the notes after them.", "structure": {"cell": {"a": 3.913, "b": 7.67, "c": 8.95}, "sites": [["In", "2a", 0, 0, 0], ["Ti", "2c", 0.5, 0.5, 0], ["F", "2d", 0.5, 0, 0.5], ["F", "4h", 0, 0.2421, 0.5], ["F", "4i", 0, 0, 0.2949]], "relaxed_in": "r²SCAN+U (U = 1.4 eV on Ti)", "starting_structure": "a calculated one from the Alexandria database"}, "values": {"net_doping_per_cm3": [1e+18, 1e+19, 1e+20, 1e+21], "seebeck_coefficient_microvolt_per_K": {"300 K": [570, 374, 189, 61], "600 K": [668, 470, 276, 104], "900 K": [715, 517, 320, 133]}, "seebeck_coefficient_with_scattering_by_density_of_states_microvolt_per_K": {"300 K": [504, 308, 128, 30], "600 K": [603, 405, 214, 70], "900 K": [664, 466, 272, 107]}, "seebeck_coefficient_by_axis_microvolt_per_K": {"a": {"300 K": [577, 380, 196, 72], "600 K": [683, 485, 291, 120], "900 K": [732, 534, 337, 149]}, "b": {"300 K": [547, 349, 161, 19], "600 K": [620, 422, 226, 43], "900 K": [658, 459, 261, 65]}, "c": {"300 K": [569, 372, 187, 46], "600 K": [655, 457, 261, 77], "900 K": [692, 493, 296, 100]}}, "conductivity_over_relaxation_time_1e18_per_ohm_m_s": {"300 K": [0.026, 0.26, 2.5, 19], "600 K": [0.022, 0.21, 2.1, 17], "900 K": [0.018, 0.18, 1.8, 15]}, "conductivity_over_relaxation_time_by_axis_1e18_per_ohm_m_s": {"a": {"300 K": [0.043, 0.43, 4.2, 36], "600 K": [0.038, 0.38, 3.8, 34], "900 K": [0.035, 0.35, 3.5, 32]}, "b": {"300 K": [0.01, 0.1, 0.92, 3.7], "600 K": [0.0064, 0.063, 0.58, 3.0], "900 K": [0.0042, 0.042, 0.4, 2.4]}, "c": {"300 K": [0.025, 0.25, 2.4, 17], "600 K": [0.02, 0.2, 1.9, 14], "900 K": [0.015, 0.15, 1.5, 11]}}, "undoped_seebeck_coefficient_microvolt_per_K": {"900 K": 607}, "undoped_seebeck_coefficient_with_scattering_by_density_of_states_microvolt_per_K": {"900 K": 880}, "undoped_seebeck_coefficient_by_axis_microvolt_per_K": {"a": {"900 K": 447}, "b": {"900 K": 889}, "c": {"900 K": 1023}}, "undoped_conductivity_over_relaxation_time_1e18_per_ohm_m_s": {"900 K": 0.00048}, "undoped_conductivity_over_relaxation_time_by_axis_1e18_per_ohm_m_s": {"a": {"900 K": 0.001}, "b": {"900 K": 9.3e-05}, "c": {"900 K": 0.00033}}, "undoped_carriers_of_each_sign_per_cm3": {"900 K": 2.1e+16}, "fermi_level_below_the_valence_band_top_eV": {"300 K": [-0.11, -0.05, 0.03, 0.16], "600 K": [-0.28, -0.16, -0.03, 0.14], "900 K": [-0.47, -0.29, -0.11, 0.12]}, "conductivity_mass_in_electron_masses": {"300 K": [1.1, 1.1, 1.1, 1.5], "600 K": [1.3, 1.3, 1.3, 1.7], "900 K": [1.5, 1.5, 1.6, 1.8]}, "seebeck_mass_in_electron_masses": {"300 K": [1.8, 1.8, 1.9, 2.1], "600 K": [1.9, 1.9, 1.9, 1.9], "900 K": [1.9, 1.9, 1.8, 1.7]}, "highest_power_factor_over_relaxation_time_1e10_W_per_m_K2_s": {"300 K": 9.8, "600 K": 22, "900 K": 29}, "doping_at_that_power_factor_per_cm3": {"300 K": 3e+20, "600 K": 4e+20, "900 K": 6e+20}, "seebeck_coefficient_at_that_power_factor_microvolt_per_K": {"300 K": 129, "600 K": 163, "900 K": 178}, "gap_of_these_bands_eV": 1.69}, "ground_state": {"method": "r²SCAN+U", "program": "dft", "energy_above_hull_meV_per_atom": 85, "magnetic_order": "none"}, "notes_on_the_results": {"notes": ["The bands have a gap of 1.69 eV, against a gap of 1.69 eV without spin–orbit coupling.", "Within 0.3 eV of their top, the valence bands have maxima at the zone-boundary point k = (0.5, 0, 0.5) (2 valleys). Here k is in the reciprocal axes of the conventional cell. Valleys with a barrier of under 15 meV between them count as one.", "The undoped values hang on the gap, and the coefficient above all on the assumption that electrons and holes have the same relaxation time. At 900 K they hold only for a perfect crystal, since a real one's defects can outnumber so few carriers. At 900 K the coefficient can be tens of μV/K off, since the sums count no state over 18 kT from the Fermi level. At 300 and 600 K the gap is too wide for the sums to give them.", "The remaining notes are on the crystal's structure and ground state.", "The crystal's relaxation began in space group Imm2 with 7 atoms in the primitive cell, and ended within 0.03 Å of the higher symmetry of space group Immm."]}, "run_times": {"this_property": ["r²SCAN+U+SOC single point with band energies, 2 runs (7 atoms, 81 k-points): 11 s (bands at 101 k-points) and 12 s (bands at 59 k-points) on 16 vCPUs (AMD EPYC).", "BoltzTraP2, band interpolation and Boltzmann transport (7 atoms, 5 bands, 120 irreducible k-points): 3 s on 4 vCPUs (AMD EPYC).", "BoltzTraP2, band interpolation and search for valleys (7 atoms, 5 bands, 120 irreducible k-points): 4 s on 4 vCPUs (AMD EPYC).", "Together these used 6.6 vCPU-minutes."]}}